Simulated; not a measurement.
{"formula": "NdRh2P2", "space_group": "P4/nmm", "property": "pair of antisites", "of": {"defect": "Nd and Rh on each other's sites", "ends_as": "another defect, in which an exchanged atom lies far from the site that it was given", "charge": 0}, "method": {"name": "r²SCAN supercell, relaxed in a fixed cell", "program": "our DFT code", "known_error": "It wasn't checked against measurement; in our tests larger cells changed it by up to 0.52 eV, and may change it by more where the two atoms aren't neighbours or leave their sites."}, "notes": ["Two nearby atoms of unlike elements, from among Nd and Rh, were exchanged in a supercell of 50 atoms that repeats every 9.3 Å, and all atoms were relaxed in the fixed cell.", "An element's sites are numbered in the order in which the structure lists them.", "The remaining notes are on the crystal's structure and ground state.", "Nd is calculated as trivalent, with its 4f electrons held in the core, so their moment and levels are left out. Its PAW file is pslibrary's, regenerated with an added f projector that was set by agreement with VASP."], "caution": "Some of these results are doubtful; see the notes after them.", "structure": {"origin_choice": 2, "cell": {"a": 4.158, "c": 9.539}, "sites": [["Nd", "2c", 0.25, 0.25, 0.2582], ["Rh", "2a", 0.75, 0.25, 0], ["Rh", "2c", 0.25, 0.25, 0.6108], ["P", "2b", 0.75, 0.25, 0.5], ["P", "2c", 0.25, 0.25, 0.862]], "relaxed_in": "r²SCAN", "starting_structure": "a calculated one from the Materials Project"}, "values": {"energy_to_exchange_two_nearby_atoms_eV": 4.76}, "ground_state": {"method": "r²SCAN", "program": "our DFT code", "energy_above_hull_meV_per_atom": 8, "magnetic_order_without_4f_moments": "none"}, "notes_on_the_results": {"notes": ["The cheapest pair that stays exchanged is Nd–Rh1 (3.22 Å), whose exchange takes 4.76 eV.", "The exchanged Nd ends 1.6 Å from the site that it was given, so the energy is that of what the swap turns into, and not of a plain pair of antisites. The distances that shorten by 0.4 Å or more, to under 3.6 Å, are 1 Nd–Rh from 3.22 to 2.67 Å, 1 Rh–Rh from 3.36 to 2.65 Å, 4 P–Rh from 3.11 to 2.38 Å, 1 Nd–Rh from 4.16 to 3.27 Å and 2 Nd–Rh from 4.26 to 3.50 Å. In all, 1 Rh and 1 Nd move by 1.2 to 1.6 Å.", "A learned potential (PET-OMat) gave DFT its first guess, and found no other low minimum by pushing the atoms around this pair, leaving aside any in which it goes back. Nd–Rh2 (3.19 Å) doesn't count, since on relaxing one of the two atoms goes back to its own site. A further pair was relaxed only with that potential, which puts Nd–Rh2 (3.36 Å) higher, though it can misrank them.", "The remaining notes are on the crystal's structure and ground state.", "Learned potentials relaxed some other structures of this formula and put them higher, and DFT didn't calculate them, so one may still be lower."]}, "run_times": {"this_property": ["The learned potential PET-OMat, relaxations of a supercell with an antisite pair (50 atoms, 3 defect positions): 39 s on 16 vCPUs (Intel Xeon).", "Our DFT code, r²SCAN relaxation in a fixed cell, 3 runs (50 atoms, 3×3×3 k-mesh): from 63 s (6 steps) to 2.1 min (17 steps) on 16 vCPUs, summing to 4.5 min.", "Our DFT code, r²SCAN single point, 6 runs: from 49 s (10 atoms, 1,000 k-points) to 6.7 min (50 atoms, 200 k-points) on 16 vCPUs, summing to 15 min.", "Our DFT code, r²SCAN single point (10 atoms, 135 k-points): 19 s on 4 vCPUs (AMD EPYC).", "Together these used 5.4 vCPU-hours.", "Its runs, timed or not, include those on the perfect crystal."]}}